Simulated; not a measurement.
{"material": "amorphous Si₇₀Sr₃₀ oxynitride with 18% N", "nominal_atomic_percent": {"N": 10.97, "O": 49.96, "Si": 27.35, "Sr": 11.72}, "how_its_cells_were_made": "The learned potential PET-MAD-S 1.6 cooled 6 melts of about 98 atoms (starting temperature 4100 to 4200 K) at 89 to 93 K/ps, with its pressure corrected to DFT's, to 45% of their starting temperature, and then to 300 K in a few ps. VASP, in r²SCAN+rVV10 without spin, then relaxed each glass's atoms and volume at 0 K. Springs kept the hot anions from pairing. So fast a quench leaves more disorder than a real glass has, and the composition may really crystallise or unmix.", "cell": "Number 5 of 6. One cell's values scatter about the glass's.", "atoms_in_the_cell": {"N": 12, "O": 50, "Si": 28, "Sr": 12}, "structure": {"method": "A learned potential's quench, last relaxed in r²SCAN+rVV10 by our DFT code.", "cubic_cell_side_angstrom": 11.404, "positions_angstrom": {"N": [[2.22, 3.5, 3.67], [6.77, 0.45, 5.2], [7.21, 2.45, 3.8], [10.67, 6.6, 7.29], [11.26, 5.41, 9.78], [1.51, 0.46, 8.36], [3.4, 1.75, 10.22], [6.86, 7.34, 10.98], [3.34, 2.48, 7.5], [1.31, 3.33, 8.62], [1.05, 2.19, 5.97], [9.03, 5.5, 0.16]], "O": [[6.34, 9.46, 6.37], [0.89, 10.91, 5.86], [5.95, 2.06, 11.3], [5.59, 2.6, 8.85], [5.86, 2.78, 6.26], [6.08, 7.27, 7.74], [5.09, 9.22, 0.14], [3.81, 8.28, 6.97], [3.06, 1.09, 4.51], [8.51, 8.3, 7.36], [8.7, 2.16, 1.51], [4.47, 10.47, 5.03], [10.59, 2.86, 10.44], [7.7, 6.93, 2.09], [4.83, 8.97, 2.55], [2.96, 10.53, 2.7], [6.59, 4.88, 0.77], [8.24, 11.19, 11.37], [4.48, 4.21, 10.75], [10.06, 3.44, 8.01], [8.5, 2.49, 6.3], [2.62, 8.83, 0.75], [10.57, 9.03, 6.16], [4.34, 4.32, 2.03], [1.21, 7.67, 8.92], [2.95, 2.08, 1.53], [10.68, 10.33, 3.9], [9.17, 6.88, 5.11], [7.64, 11.4, 2.49], [10.24, 0.16, 1.7], [8.4, 1.36, 8.79], [3.07, 6.15, 4.25], [0.71, 1.21, 3.33], [11.32, 6.84, 0.87], [9.54, 3.99, 3.35], [5.15, 0.58, 3.0], [3.66, 5.86, 8.03], [6.99, 9.67, 8.88], [1.22, 8.61, 4.52], [4.3, 7.84, 9.6], [1.89, 4.68, 6.12], [10.19, 7.64, 9.97], [9.63, 1.43, 3.86], [3.9, 11.17, 0.48], [10.43, 0.84, 7.24], [1.88, 4.44, 1.08], [4.41, 6.51, 0.44], [0.51, 5.63, 4.15], [1.34, 0.55, 0.06], [5.2, 0.44, 7.35]], "Si": [[2.33, 1.84, 8.85], [1.96, 5.01, 4.46], [7.59, 6.25, 0.61], [8.76, 2.66, 3.14], [3.83, 9.68, 1.41], [5.26, 7.7, 10.94], [7.13, 2.12, 5.5], [9.69, 7.64, 6.41], [10.38, 6.32, 11.07], [10.71, 0.38, 3.27], [6.96, 8.63, 7.68], [11.16, 3.76, 9.27], [9.33, 1.98, 7.66], [11.17, 6.9, 8.84], [4.43, 7.25, 8.03], [8.68, 0.5, 1.3], [5.67, 10.9, 6.07], [2.86, 3.63, 2.05], [4.96, 2.11, 7.43], [6.64, 0.83, 3.52], [4.99, 4.99, 0.71], [1.73, 2.0, 4.38], [0.2, 9.66, 5.09], [2.84, 0.99, 0.31], [0.67, 0.72, 6.93], [4.86, 2.67, 10.33], [1.95, 3.32, 6.98], [3.85, 11.32, 3.76]], "Sr": [[2.05, 9.72, 10.0], [1.74, 7.21, 6.49], [7.06, 9.08, 1.58], [1.74, 7.38, 2.4], [0.19, 2.54, 1.07], [10.22, 4.64, 5.72], [9.26, 10.34, 9.16], [8.1, 3.26, 10.65], [9.84, 6.29, 2.82], [4.78, 7.89, 4.72], [5.9, 11.26, 10.22], [2.45, 5.71, 10.16]]}}, "density": {"method": "The volume that VASP's r²SCAN+rVV10 gave after the learned potential's quench.", "known_error": "It was 4% from the measured density (root mean square) in 45 oxide glasses and dense films.", "g_per_cm3": 3.14}, "thermal_conductivity": {"method": "Calculated by the harmonic theory of Allen and Feldman, in r²SCAN+rVV10 without spin, by our plane-wave PAW DFT code. That relaxed the cell's atoms again at its volume, to 0.003 eV/Å, and found its force constants by perturbation theory, at 500 eV and Γ. They were interpolated to 4×4×4 wavevectors, with the long-ranged forces of the Born charges. A mode's diffusivity sums its couplings to the others by the heat flux, and we gave that sum's delta function a Gaussian's standard deviation of 1.4 meV, which is four spacings of the lower half of the modes. The modes have Bose–Einstein statistics, and the structure is frozen at every temperature. Anharmonicity, the long free paths of sound waves, any electrons' heat and a film's interfaces are left out.", "known_error": "It usually reads low, and it failed its check on films. For about 55 bulk oxide glasses at room temperature, it gave a median 0.8 of the measured value, and 0.65 to 1.1 for eight in ten. About a quarter of those were measured as diffusivities, which we multiplied by our own heat capacities. For 19 oxide and nitride films the median was 0.8 too, but that range was 0.5 to 1.6, and it predicted the changes between one laboratory's films no better than assuming none. In–Zn and In–Ga–Zn oxides read 0.45 to 0.75, and no oxide of Hf or Zr could be checked. Other temperatures are nearly unchecked, and the cold values can be much lower still, as Si₃N₄'s was at 100 K.", "cautions": ["Some of these results are doubtful; see the notes after them."], "at_300_k_w_per_m_k": 0.643, "along_x_y_and_z_at_300_k_w_per_m_k": [0.722, 0.568, 0.639], "by_temperature_w_per_m_k": {"100 K": 0.348, "150 K": 0.461, "200 K": 0.54, "250 K": 0.598, "300 K": 0.643, "400 K": 0.706, "500 K": 0.745, "600 K": 0.771}, "notes_on_the_results": {"cautions": ["In this cell, some interpolated modes away from Γ are imaginary, and are left out."]}}, "dielectric_response": {"method": "Perturbation theory in r²SCAN+rVV10 by our DFT code, on a shifted 2×2×2 mesh, with the ions' part from the harmonic modes at Γ. One soft mode can dominate that part in a cell.", "known_error": "These weren't themselves checked against measurements. In 356 oxide cells both constants were a median 2% above those of a method in VASP, whose static constant erred by about 25% against measured oxides. That one was 1.6 to 1.8 times too high for five of nine films with much La or Zr, and only 0.4 to 0.6 of the four highest measured constants, those of Nb₂O₅, SrTa₂O₆, LaLuO₃ and a bismuth borate.", "electronic_dielectric_constant": 2.71, "static_dielectric_constant": 7.7, "mean_born_charges_e": {"N": -2.1, "O": -1.79, "Si": 3.05, "Sr": 2.43}}, "run_times": ["r²SCAN+rVV10 relaxation, perturbation theory with a field and Allen–Feldman sums in our DFT code (102 atoms): 537 s on 16 vCPUs (AMD EPYC)."]}